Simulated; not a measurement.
{"formula": "Zr2Co3Si4", "space_group": "Cmce", "property": "optical response and colour of a metal", "method": {"name": "r²SCAN", "program": "dft", "known_error": "In our tests on 21 metals, its reflectance near 633 nm missed the measured one by 4 percentage points in the median, but by 19 to 28 in copper, TiN and AuAl₂, and in an earlier test by 38 in VN."}, "notes": ["The spectrum is that of independent particles, without local fields or spin–orbit coupling. The free electrons' damping isn't calculated, but taken as 0.1 eV. The transitions between bands are smeared by 0.1 eV, and their lifetimes, which would smooth peaks and dips, are left out.", "A reflectance is a flat surface's at normal incidence, and the colour is that of its mirror reflection in daylight. They and ε are means over polarisations. The film is free-standing and has that mean ε, and the sunlight is AM1.5G. The sphere is far smaller than the wavelength, and a value for a range is a mean over photon energy.", "The lowest plasmon is taken as the first energy at which ε₁ rises through zero with an ε₂ under 2, or under 5 if that zero is sharp. The strongest peak of energy loss can lie far higher. Over 8 eV ε₁ often grazes zero, so the plasmon can be many eV wide, and another zero could have counted. Its energy hasn't been tested against measurement.", "The remaining notes are on the crystal's structure and ground state.", "r²SCAN puts the magnetic metals Cr, Fe and Co too low in energy beside many of their compounds, so one that has been made can seem unstable, most of all where that element is among its competing phases."], "structure": {"cell": {"a": 5.179, "b": 13.657, "c": 6.763}, "sites": [["Zr", "8f", 0, 0.1059, 0.4007], ["Co", "4a", 0, 0, 0], ["Co", "8e", 0.25, 0.2695, 0.25], ["Si", "8e", 0.25, 0.4374, 0.25], ["Si", "8f", 0, 0.1807, 0.0189]], "relaxed_in": "r²SCAN", "starting_structure": "a calculated one from the Alexandria database"}, "values": {"unscreened_plasma_energy_of_free_electrons_eV": 2.93, "least_unscreened_plasma_energy_over_polarisations_eV": 2.38, "polarisation_of_plasmon_and_onset": "along c", "lowest_plasmon_eV": 19.83, "interband_onset_eV": null, "reflectance_percent": {"450 nm": 43, "550 nm": 45, "633 nm": 45, "650 nm": 46}, "permittivity_at_633_nm": {"ε1": 3.9, "ε2": 15}, "interband_ε2": {"0.5 eV": 55, "0.75 eV": 37, "1 eV": 34, "1.25 eV": 28, "1.5 eV": 23, "2 eV": 15, "3 eV": 13, "5 eV": 11}, "colour_CIELAB": {"L*": 73, "a*": -1, "b*": 2, "C*": 2}, "sunlight_absorbed_by_an_opaque_piece_percent": 48, "daylight_through_a_10_nm_film_percent": 29, "width_of_hyperbolic_range_eV": 0.0, "absorption_of_a_small_sphere_in_water_um2_per_um3": {"400 to 700 nm": 13, "700 to 1350 nm": 5.4}, "mean_interband_ε2_from_800_to_2500_nm": 33}, "ground_state": {"method": "r²SCAN", "program": "dft", "energy_above_hull_meV_per_atom": 21, "magnetic_order": "none"}, "notes_on_the_results": {"notes": ["The free electrons' plasma energy is 2.93 eV (2.4 along a, 2.4 along b and 3.8 along c). The plasmon is given for light polarised along c, where the crystal conducts best. That polarisation's ε₁ first rises through zero at 1.85 eV, but with an ε₂ of 14 that is too damped to count as a plasmon. The lowest zero that is sharp, or has little loss, is the plasmon at 19.83 eV.", "For light polarised along c, the ε₂ of the transitions between bands is already over 1 at 0.3 eV, the lowest energy that is looked at, so no onset is given. A clear window, in which it stays under 1 just above the plasmon, is looked for only where the plasmon lies under 5 eV.", "At 633 nm, depending on the polarisation, it reflects 41% along a, 51% along b and 44% along c, a contrast of 10 points.", "The absorption of a small sphere of it in water has no strong, clear peak between 0.5 and 5 eV, but rises to 39 μm² per μm³ by 5 eV. The sphere's plasmon needs ε₁ near −3.5 and a small ε₂.", "From 0.54 eV to 1.84 eV, ε₁ is negative for one polarisation and positive for another, and that is the widest of several such stretches. But to count as hyperbolic it has to be larger in size than ε₂ in both, and no such range is 0.05 eV wide. Within that stretch it comes nearest at 1.05 eV, where ε is 9.6 + 23i along a, 19 + 40i along b and −19 + 39i along c."]}, "run_times": {"this_property": ["r²SCAN single point with independent-particle optics (18 atoms, 300 k-points, 218 bands, k·p interpolation between the k-points): 46 s on 16 vCPUs (AMD EPYC)."]}}